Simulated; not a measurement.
{"formula": "LaF3", "space_group": "P6_3/mmc", "property": "phonon spectrum", "method": {"name": "harmonic phonons by finite displacements in r²SCAN", "program": "Our DFT code for the forces and phonopy 4.13 for the interpolation, with our own scripts for the force constants and sums", "known_error": "In our tests of r²SCAN, 11 of 136 crystals with a measured structure had an imaginary mode, and in 7 crystals whose lowest mode was at 20i to 73i cm⁻¹, VASP's lay within 9 cm⁻¹ of it."}, "notes": ["The force constants are from frozen waves at 8 distinct wavevectors, on a superlattice that is at least 14 Å across.", "The LO–TO splitting is from Born charges and ε∞ found by perturbation theory in our DFT code with r²SCAN.", "The optical frequencies at Γ are without the shift of the longitudinal modes.", "The zone's boundary is listed only where a wave doubles the cell.", "The dispersion's lines are in the reciprocal axes of the conventional cell, and run from Γ up to the wave that doubles the primitive cell. A point with * is interpolated, which is least sure for the lowest branches, and can make a real mode imaginary. At ζ = 0 the longitudinal modes have their shift for that direction.", "A negative frequency is an imaginary one.", "The remaining notes are on the crystal's structure and ground state.", "A real form can lie above another if it is made at high pressure or temperature. DFT can also misrank two forms, as r²SCAN puts rutile above anatase, and hcp Co above bcc.", "The gap of a halide in r²SCAN is typically 25 to 35% too narrow, by our tests."], "caution": "Some of these results are doubtful; see the notes after them.", "structure": {"cell": {"a": 4.159, "c": 7.341}, "sites": [["La", "2c", "1/3", "2/3", 0.25], ["F", "2b", 0, 0, 0.25], ["F", "4f", "1/3", "2/3", 0.58]], "relaxed_in": "r²SCAN", "starting_structure": "a calculated one from the Open Quantum Materials Database"}, "values": {"has_imaginary_modes": true, "most_imaginary_frequency_cm-1": -104, "most_imaginary_at": "K", "highest_frequency_cm-1": 462, "optical_frequencies_at_gamma_cm-1": [68, 68, 134, 136, 143, 143, 149, 149, 234, 238, 238, 240, 257, 258, 258, 364, 364, 368, 368, 395, 451], "highest_longitudinal_frequency_at_gamma_cm-1": 462, "frequencies_at_zone_boundary_cm-1": {"M": [-45, 19, 45, 78, 105, 121, 140, 142, 165, 178, 194, 203, 234, 255, 271, 274, 290, 293, 326, 350, 360, 402, 415, 457], "L": [45, 45, 61, 61, 118, 118, 133, 133, 172, 172, 191, 191, 264, 264, 271, 271, 296, 296, 356, 356, 362, 362, 435, 435], "A": [45, 45, 45, 45, 114, 114, 147, 147, 147, 147, 199, 199, 248, 248, 248, 248, 327, 327, 366, 366, 366, 366, 454, 454]}, "dispersion_cm-1": {"(ζ, 0, 0)": {"ζ = 0": [0, 0, 0, 68, 68, 134, 136, 143, 143, 149, 234, 238, 238, 240, 257, 258, 258, 290, 364, 368, 368, 395, 451, 462], "ζ = 1/8*": [21, 24, 61, 67, 97, 105, 132, 139, 148, 155, 226, 229, 240, 241, 258, 260, 266, 292, 357, 361, 370, 396, 455, 457], "ζ = 1/4*": [30, 34, 61, 68, 116, 123, 131, 144, 146, 157, 208, 212, 240, 246, 262, 266, 279, 296, 335, 356, 368, 399, 441, 460], "ζ = 3/8*": [-46, 41, 50, 74, 109, 124, 142, 149, 152, 181, 188, 203, 236, 252, 268, 272, 289, 295, 323, 351, 363, 402, 424, 459], "ζ = 5/12*": [-49, 41, 43, 76, 106, 123, 141, 146, 159, 183, 188, 203, 235, 254, 269, 273, 291, 293, 324, 351, 362, 402, 419, 458], "ζ = 1/2": [-45, 19, 45, 78, 105, 121, 140, 142, 165, 178, 194, 203, 234, 255, 271, 274, 290, 293, 326, 350, 360, 402, 415, 457]}, "(ζ, ζ, 0)": {"ζ = 0": [0, 0, 0, 68, 68, 134, 136, 143, 143, 149, 234, 238, 238, 240, 257, 258, 258, 290, 364, 368, 368, 395, 451, 462], "ζ = 1/6": [48, 63, 66, 71, 89, 105, 136, 144, 169, 169, 198, 214, 224, 242, 260, 273, 284, 299, 332, 349, 362, 403, 440, 459], "ζ = 1/4*": [-80, 65, 67, 97, 114, 121, 121, 154, 182, 184, 194, 204, 207, 228, 263, 272, 302, 304, 323, 333, 365, 401, 431, 453], "ζ = 1/3": [-104, 82, 82, 102, 112, 125, 125, 162, 186, 193, 193, 198, 198, 208, 266, 266, 305, 309, 326, 326, 382, 382, 441, 441], "ζ = 1/2": [-45, 19, 45, 78, 105, 121, 140, 142, 165, 178, 194, 203, 234, 255, 271, 274, 290, 293, 326, 350, 360, 402, 415, 457]}, "(0, 0, ζ)": {"ζ = 0": [0, 0, 0, 68, 68, 136, 143, 143, 149, 149, 166, 238, 238, 240, 257, 258, 258, 364, 364, 368, 368, 395, 445, 451], "ζ = 1/8*": [12, 12, 36, 66, 66, 135, 143, 143, 149, 149, 168, 239, 239, 239, 257, 257, 262, 364, 364, 368, 368, 389, 447, 451], "ζ = 1/4*": [24, 24, 61, 61, 70, 131, 144, 144, 149, 149, 174, 230, 241, 241, 255, 255, 277, 365, 365, 368, 368, 373, 450, 452], "ζ = 3/8*": [35, 35, 54, 54, 96, 125, 146, 146, 148, 148, 184, 216, 244, 244, 252, 252, 301, 352, 366, 366, 367, 367, 453, 454], "ζ = 1/2": [45, 45, 45, 45, 114, 114, 147, 147, 147, 147, 199, 199, 248, 248, 248, 248, 327, 327, 366, 366, 366, 366, 454, 454]}}, "density_of_states": {"bin_width_cm-1": 25, "percent_of_modes": [0, 3, 6, 6, 6, 9, 6, 7, 4, 7, 8, 5, 5, 5, 7, 3, 1, 4, 4], "percent_imaginary": 2.3}, "mean_frequency_cm-1": null, "zero_point_energy_meV_per_atom": null, "vibrational_entropy_J_per_K_mol_atoms": null, "isochoric_heat_capacity_J_per_K_mol_atoms": null}, "ground_state": {"method": "r²SCAN", "program": "our DFT code", "energy_above_hull_meV_per_atom": 19, "magnetic_order": "none"}, "notes_on_the_results": {"notes": ["There are imaginary modes at 3 of the 8 wavevectors that were calculated. The lowest calculated mode is 104i cm⁻¹ at K. It has 100% of its kinetic energy on F. F moves furthest. So the crystal would distort at 0 K, unless zero-point motion prevents it. Heat can make such a structure stable, which harmonic phonons can't show.", "The sums over the modes don't count as values, since they need every mode to be real. With every imaginary mode, which is 2.3% of all, taken as a real one of the same size, the sums over the zone give a mean frequency of 226 cm⁻¹, a zero-point energy of 42.1 meV per atom, and at 298 K an entropy of 28.9 and a heat capacity of 22.2 J/(K·mol of atoms). The lowest gap in the spectrum runs from 404 to 415 cm⁻¹.", "The remaining notes are on the crystal's structure and ground state.", "The crystal's relaxation began in space group Cmcm with 8 atoms in the primitive cell, and ended within 0.03 Å of the higher symmetry of space group P6_3/mmc.", "The crystal lies 19 meV per atom above another structure of this formula, a measured one (COD 9017319) in space group P-3c1."]}, "run_times": {"this_property": ["Our DFT code, r²SCAN single point, 17 runs: from 4 s (8 atoms, 144 k-points) to 13 s (16 atoms, 72 k-points) on 4 vCPUs (AMD EPYC), summing to 2.9 min.", "Our DFT code, r²SCAN single point, 13 runs: from 7 s (24 atoms, 48 k-points) to 40 s (48 atoms, 24 k-points) on 16 vCPUs, summing to 3.4 min.", "Our DFT code, r²SCAN DFPT permittivity and Born charges with their ground state (8 atoms, 108 k-points, further k-points of its own for the field's response): 5 s on 16 vCPUs (AMD EPYC).", "phonopy, phonon spectrum and thermal properties from given force constants (8 atoms): 2 s on 4 vCPUs (AMD EPYC).", "phonopy, phonon density of states from given force constants (8 atoms): 1 s on 4 vCPUs (AMD EPYC).", "phonopy, phonon dispersion from given force constants (8 atoms): 1 s on 4 vCPUs (AMD EPYC).", "Together these used 68 vCPU-minutes."]}}